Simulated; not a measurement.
{"formula": "Li3NiOF3", "space_group": "P4/mmm", "property": "refractive index and optical absorption", "method": {"name": "r²SCAN+U by independent particles, moved to HSE06's gap, without excitons, local fields, phonons or spin–orbit coupling", "program": "dft", "known_error": "We have no test on magnets, and in our tests on 54 other crystals with direct gaps over 1.2 eV, it missed the refractive index measured below the gap by 3% on average."}, "notes": ["In a magnet one shift for all transitions is crude, and those within an ion's own shell, which colour many such crystals, are missing.", "The onsets share the error of HSE06's gap. In our tests on 44 magnetic insulators of 3d metals, HSE06 missed the measured gap, mostly an edge of absorption, by 0.7 eV on average, and was usually too wide.", "The remaining notes are on the crystal's structure and ground state.", "In our tests on five chlorides and bromides, the gap in r²SCAN with a U was up to 1.5 eV too narrow. We have tested no fluoride, whose gap may be several eV too narrow.", "r²SCAN+U can choose the wrong magnetic order, or give one to a crystal that really has none."], "caution": "Some of these results are doubtful; see the notes after them.", "values": {"refractive_index_at_long_wavelengths": 1.61, "electronic_permittivity": 2.59, "refractive_index_at_589_nm": 1.63, "refractive_index_at_589_nm_by_polarisation": {"across c": 1.67, "along c": 1.54}, "birefringence_at_long_wavelengths": 0.12, "birefringence_at_589_nm": 0.137, "abbe_number": 41, "onset_of_direct_absorption_at_1_per_μm_eV": 5.02, "onset_above_band_gap_eV": 0.41, "onset_of_direct_absorption_at_10_per_μm_eV": 5.26, "direct_absorption_at_589_nm_per_μm": 0, "efficiency_of_an_ideal_solar_cell_0.5_μm_thick_by_direct_absorption_percent": 0.0}, "structure": {"cell": {"a": 2.872, "c": 8.172}, "sites": [["Li", "1a", 0, 0, 0], ["Li", "2h", 0.5, 0.5, 0.2479], ["Ni", "1b", 0, 0, 0.5], ["O", "1d", 0.5, 0.5, 0.5], ["F", "1c", 0.5, 0.5, 0], ["F", "2g", 0, 0, 0.2397]], "relaxed_in": "r²SCAN+U (U = 2.4 eV on Ni)", "starting_structure": "a calculated one from the Materials Project"}, "ground_state": {"method": "r²SCAN+U", "program": "dft", "energy_above_hull_meV_per_atom": 55, "magnetic_order": "antiferromagnetic"}, "notes_on_the_results": {"notes": ["Every transition is moved up by 1.19 eV, which makes the least direct gap 4.71 eV, as in HSE06. The band gap in HSE06 is 4.62 eV, and without phonons nothing is absorbed between the two.", "The transition across r²SCAN+U's least direct gap is weak: its Kane energy 2|p|²/m is 0.13 eV, as a mean over polarisations (0.20 across c and 0.00 along c). The first transition at that point whose mean Kane energy is 1 eV or more lies 0.56 eV higher.", "Direct absorption that is under 1 per μm, but can still matter in a thick piece, begins at the least direct gap of 4.71 eV.", "Some polarisation reaches 1 per μm at 4.71 eV, and at 5.60 eV all of them do, a spread of 0.90 eV. By axis, it is first reached at 4.73 eV across c and 5.60 eV along c.", "Up to 12 eV, the mean ε₂, smoothed by 0.1 eV, has peaks of 2.4 at 5.7 eV, 0.73 at 7.2 eV, 1.3 at 9.0 eV and 1.3 at 10.8 eV.", "The order of its spins splits polarisations that the given structure makes alike, so the spread of the onsets is unsure, and the birefringence may owe something to that order.", "The remaining notes are on the crystal's structure and ground state.", "Learned potentials relaxed some other structures of this formula and put them higher, and DFT didn't calculate them, so one may still be lower."]}, "run_times": {"this_property": ["HSE06 single point with band energies (16 atoms, 56 k-points, bands at 5 k-points, spin-polarised): 20 s on 16 vCPUs (Intel Xeon).", "r²SCAN+U single point with independent-particle optics (16 atoms, 320 k-points, 160-point k-mesh for the optics, 100 bands, k·p interpolation between the k-points, spin-polarised): 57 s on 16 vCPUs (Intel Xeon).", "r²SCAN+U single point with independent-particle optics (16 atoms, 320 k-points, 1 k-point for the optics, 34 empty bands, spin-polarised): 14 s on 16 vCPUs (AMD EPYC).", "Together these used 24 vCPU-minutes."]}}